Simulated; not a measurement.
{"formula": "YScV2O8", "space_group": "I-4m2", "property": "dielectric response", "method": {"name": "r²SCAN perturbation theory, at 0 K", "program": "dft", "known_error": "In our tests against measurements, in r²SCAN, electronic permittivities under 5, in transition metals' compounds, were typically 10% off (4 crystals), and static ones under 20 were 4% off (85, mostly measured at room temperature)."}, "notes": ["The indices and the reflectance, at normal incidence, hold well below the gap and above the vibrations, and the polarisability is by Clausius and Mossotti's relation. A single permittivity is a mean over directions, and the single index and the reflectance follow from the mean electronic permittivity. The principal indices are listed lowest first, and the birefringence is their spread.", "Tensors have x along a and y in the plane of a and b, and a Born tensor is that of the atom at its site's listed position, with a row for each direction of the field. An element's sites are numbered in the structure's order.", "The listed frequencies are harmonic, at Γ and transverse, with each degenerate set given once. Stability away from Γ wasn't calculated.", "The static permittivity is for a cell that keeps its shape, so it leaves out any part from a piezoelectric strain.", "The remaining notes are on the crystal's structure and ground state.", "In our tests on thirteen oxides of pentavalent V, the gap in r²SCAN was from 13% narrower than the measured one to 30% wider, and more often wider."], "caution": "Some of these results are doubtful; see the notes after them.", "structure": {"cell": {"a": 6.968, "c": 6.186}, "sites": [["Y", "2a", 0, 0, 0], ["Sc", "2c", 0, 0.5, 0.25], ["V", "2b", 0, 0, 0.5], ["V", "2d", 0, 0.5, 0.75], ["O", "8i", 0.1923, 0, 0.6717], ["O", "8i", 0.3169, 0, 0.0685]], "relaxed_in": "r²SCAN", "starting_structure": "a calculated one, made by putting other elements into a structure from the Materials Project or the Crystallography Open Database and relaxing it with the learned potential PET-OMat"}, "values": {"static_permittivity": 16.1, "electronic_permittivity": 4.31, "ionic_permittivity": 11.8, "refractive_index": 2.08, "principal_refractive_indices": [2.007, 2.007, 2.209], "birefringence": 0.202, "reflectance_below_the_gap": 0.122, "electronic_polarisability_Å3_per_formula_unit": 18.8, "static_permittivity_tensor": [[11.9, 0, 0], [0, 11.9, 0], [0, 0, 24.5]], "electronic_permittivity_tensor": [[4.03, 0, 0], [0, 4.03, 0], [0, 0, 4.88]], "born_charges_e": [{"site": "Y", "mean": 4.32, "tensor": [[4.23, 0, 0], [0, 4.23, 0], [0, 0, 4.52]]}, {"site": "Sc", "mean": 4.61, "tensor": [[4.38, 0, 0], [0, 4.38, 0], [0, 0, 5.08]]}, {"site": "V1", "mean": 3.95, "tensor": [[3.65, 0, 0], [0, 3.65, 0], [0, 0, 4.56]]}, {"site": "V2", "mean": 4.01, "tensor": [[3.37, 0, 0], [0, 3.37, 0], [0, 0, 5.28]]}, {"site": "O1", "mean": -2.11, "tensor": [[-3.2, 0, -1.28], [0, -0.81, 0], [-1.19, 0, -2.33]]}, {"site": "O2", "mean": -2.11, "tensor": [[-2.97, 0, -1.18], [0, -0.83, 0], [-1.21, 0, -2.53]]}], "infrared_active_frequencies_cm-1": [122, 154, 163, 196, 211, 242, 272, 285, 319, 400, 439, 502, 784, 795, 855, 860], "permittivity_that_each_adds": [0.0, 0.01, 2.26, 3.31, 2.52, 1.41, 0.2, 0.42, 0.0, 0.01, 0.0, 0.0, 1.03, 0.34, 0.22, 0.05], "other_optical_frequencies_cm-1": [90, 194, 264, 359, 368, 453, 886, 941], "highest_polar_longitudinal_frequency_cm-1": 976}, "ground_state": {"method": "r²SCAN", "program": "dft", "energy_above_hull_meV_per_atom": 17, "magnetic_order": "none"}, "notes_on_the_results": {"notes": ["The k-mesh may be coarse for the vibrations. It wasn't refined further, since a small error in their forces would change the static permittivity by under 4%.", "Of the 11.8 that the ions add to the mean permittivity, 3.31 comes from the vibration at 196 cm⁻¹ (kinetic energy 43% O, 37% Y and 14% V), 2.52 from that at 211 cm⁻¹ (53% Sc, 27% O and 18% V) and 2.26 from that at 163 cm⁻¹ (75% Sc and 18% Y). The polar vibrations' mean frequency, weighted by what each adds and taken over inverse squares, is 212 cm⁻¹.", "The lowest optical vibration's kinetic energy is 100% O, and the highest one's 100% O."]}, "run_times": {"this_property": ["r²SCAN DFPT Γ-point phonons, permittivity and Born charges with their ground state (12 atoms, 4×4×4 k-mesh, further k-points of its own for the field's response): 19 s on 16 vCPUs (AMD EPYC)."]}}